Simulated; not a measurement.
{"formula": "TlScSeS", "space_group": "R3m", "property": "effective masses", "method": {"name": "r²SCAN+rVV10 without spin–orbit coupling or phonons, as the bare bands' conductivity masses, averaged over each edge's carriers at 300 K", "program": "The DFT code and BoltzTraP2 26.3.1", "known_error": "In our tests against HSE06 with spin–orbit coupling, r²SCAN's mean masses were 8% off for the electrons of 12 semiconductors and 13% off for the holes of nine, which were mostly too light."}, "notes": ["A carrier's mass is the harmonic mean over directions.", "The distance to the next band is the least at one k-point, among the states within 0.1 eV of the edge.", "Spin–orbit coupling on its heavy atoms can change the masses markedly.", "Coordinates of k are in the reciprocal axes of the conventional cell.", "The remaining notes are on the crystal's structure and ground state.", "Without spin–orbit coupling, a narrow gap in r²SCAN+rVV10 of a compound of Sb, Te, Hg or Tl can be too wide as well as too narrow."], "values": {"electron_mass_mₑ": 0.51, "electron_masses_by_direction_mₑ": {"in the ab plane": 0.54, "along c": 0.46}, "electron_density_of_states_mass_mₑ": 1.4, "effective_density_of_conduction_states_at_300_K_per_cm3": 4.4e+19, "conduction_bottom_at": "zone-boundary point k = (0, 0.5, 1)", "distance_to_the_next_conduction_band_eV": 0.81, "hole_mass_mₑ": 0.34, "hole_masses_by_direction_mₑ": {"in the ab plane": 0.72, "along c": 0.16}, "hole_density_of_states_mass_mₑ": 0.43, "effective_density_of_valence_states_at_300_K_per_cm3": 7.1e+18, "valence_top_at": "zone-boundary point k = (0, 0, 1.5)", "distance_to_the_next_valence_band_eV": 0.63}, "structure": {"cell": {"a": 3.833, "c": 22.948}, "sites": [["Tl", "3a", 0, 0, 0], ["Sc", "3a", 0, 0, 0.1646], ["Se", "3a", 0, 0, 0.5665], ["S", "3a", 0, 0, 0.7721]], "relaxed_in": "r²SCAN+rVV10", "starting_structure": "a calculated one from the Alexandria database"}, "ground_state": {"method": "r²SCAN+rVV10", "program": "dft", "energy_above_hull_meV_per_atom": 20, "magnetic_order": "none"}, "run_times": {"this_property": ["r²SCAN+rVV10 single point with band energies, 6 runs (4 atoms, 256 k-points): from 8 s (bands at 66 k-points) to 15 s (bands at 320 k-points) on 4 vCPUs, summing to 79 s.", "BoltzTraP2, band interpolation and Boltzmann transport (4 atoms, 2 bands, 729 irreducible k-points): 32 s on 4 vCPUs (AMD EPYC).", "Together these used 7.4 vCPU-minutes."]}}